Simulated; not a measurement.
{"reaction": "GaHEt2 → GaHEt + Et", "what": "Loss of Et from diethylhydridogallium as a radical, in the gas", "ligands": {"Et": "ethyl"}, "about": "Each species is calculated as one uncharged molecule in vacuum, in its lowest form found, whatever its form in a real solid, liquid or vapour. Molecules are chosen to fill series, and some have never been made.", "series": ["Loss of Et from MHEt2 as a radical, in the gas", "Loss of X from GaHX2 as a radical, in the gas", "Loss of Et from GaEtₙH₃₋ₙ as a radical, in the gas"], "method": {"program": "The DFT code, in Gaussian basis sets, with all electrons and scalar relativity (X2C).", "structures": "Shapes, conformers and spins were searched with the learned potential OrbMol-v2. The lowest few of each spin were then relaxed in PBE0-D3(BJ), which also gave the harmonic vibrations. That used x2c-TZVPPall on C and H, and the energies' basis on other atoms.", "energies": "Single points on those structures, each with a search for lower electronic states, in x2c-TZVPPall (quadruple zeta from K on) with added diffuse functions, and with no counterpoise correction. Open shells are unrestricted, and so is a singlet where that lowers it. Each species has the spin that is lowest in ωB97M-V, which is the main method. ωB97M(2) is a double hybrid.", "CCSD(T)": "On restricted Hartree–Fock orbitals, in x2c-TZVPPall, plus MP2's change on going to x2c-QZVPPall with added diffuse functions. Hf to Hg instead have cc-pwCVTZ-PP and cc-pwCVQZ-PP, with core potentials. The valence is correlated, with any shells just under it, and the rest is frozen. It isn't extrapolated to a complete basis.", "thermal_terms": "An ideal gas at 1 bar, of rigid rotors with PBE0-D3(BJ)'s unscaled harmonic vibrations. The entropy of modes under about 100 cm⁻¹ is damped by Grimme's formula. Only one conformer counts, so entropies and free energies of floppy molecules are rough. All the methods share these terms, and the spin–orbit shift.", "charges_and_bond_orders": "Intrinsic charges and spin populations come from the DFT code's own form of intrinsic atomic orbitals, and bond orders are Wiberg–Mayer indices in similar orbitals.", "spin_orbit_coupling": "Only degenerate radicals' first-order lowering is counted, from their PBE0 orbitals, or for a free atom from the DFT code's built-in PBE atom."}, "check_against_measurements": "This reaction counts as unchecked, as the check had too few cases like it. On 36 measured main-group bond enthalpies (nearly all to H, halogens or alkyls, and none of them to Ga or In), ωB97M-V is off by a mean of 10 kJ/mol (3.1%), and passes the marks that were set beforehand.", "check_of_the_search": "Of 139 random reactions that were searched again, with 2.5 times the effort and other random starts, 0 of 263 species and 2 of 32 saddles came out over 4 kJ/mol lower. The largest fall in a barrier was 41 kJ/mol (13%). The reaction enthalpies moved by a mean of 0.1 kJ/mol (0.04%). That leaves out 1 whose repeat hadn't ended.", "products_less_reactants": {"enthalpy_at_298_K_kJ_per_mol": {"ωB97M-V": 293.2, "PBE0-D3(BJ)": 281.4, "r²SCAN-D4": 267.2, "ωB97M(2)": 299.5, "CCSD(T)": 299.0}, "agreement": "The 5 values agree on its sign. They span 32 kJ/mol, or 11% of ωB97M-V's.", "its_parts_kJ_per_mol": {"ωB97M-V electronic energy": 307.5, "spin–orbit shift": 0.0, "PBE0-D3(BJ) zero-point energy": -17.9, "heating to 298 K": 3.6}, "PBE0-D3(BJ)_entropy_at_298_K_J_per_mol_K": 186, "ωB97M-V_Gibbs_energy_at_1_bar_kJ_per_mol": {"298 K": 238, "500 K": 198, "700 K": 158}, "D3(BJ)_dispersion's_part_of_PBE0's_value_kJ_per_mol": 7.3}, "the_broken_bond_in_PBE0-D3(BJ)": {"ligand": "Et", "distances_Å": {"Ga–C": 1.968}, "bond_order": 0.89, "relaxed_force_constant_N_per_m": 222, "ligand's_intrinsic_charge_e": -0.29, "ligand's_Bader_charge_e": -0.41, "electronic_energy_to_part_the_unrelaxed_fragments_kJ_per_mol": 334, "their_relaxation_afterwards_kJ_per_mol": {"the rest": -2, "the ligand": -37}}, "ceilings_on_the_rate": {"method": "A rough ceiling, as no path was searched: the equilibrium constant, times the rate at which the two products would rejoin if every collision of hard spheres 5 Å across did so, and at most kT/h. A barrier to rejoining, a change of spin or the need to line up makes the real rate lower, perhaps by powers of ten. It's the forward rate alone, in the high-pressure limit, so a small molecule at a reactor's pressure can be far slower, and a surface far faster. The rates aren't checked against measurements, and an error of 10 kJ/mol changes one 8-fold at 300 °C. The methods share their entropies, whose error can be tenfold too, and isn't in the spread.", "200 °C": {"log10_of_the_rate_per_s": {"ωB97M-V": -12.5, "PBE0-D3(BJ)": -11.2, "r²SCAN-D4": -9.7, "ωB97M(2)": -13.2, "CCSD(T)": -13.2}, "spread_across_methods_in_powers_of_ten": 3.6, "in_ωB97M-V": {"set_by": "the products' parting", "ΔH_kJ_per_mol": 293, "log10_of_the_prefactor_of_exp(−ΔH/RT)_per_s": 19.8}}, "300 °C": {"log10_of_the_rate_per_s": {"ωB97M-V": -6.8, "PBE0-D3(BJ)": -5.8, "r²SCAN-D4": -4.5, "ωB97M(2)": -7.4, "CCSD(T)": -7.4}, "spread_across_methods_in_powers_of_ten": 2.9, "in_ωB97M-V": {"set_by": "the products' parting", "ΔH_kJ_per_mol": 292, "log10_of_the_prefactor_of_exp(−ΔH/RT)_per_s": 19.8}}, "400 °C": {"log10_of_the_rate_per_s": {"ωB97M-V": -2.9, "PBE0-D3(BJ)": -1.9, "r²SCAN-D4": -0.8, "ωB97M(2)": -3.3, "CCSD(T)": -3.3}, "spread_across_methods_in_powers_of_ten": 2.5, "in_ωB97M-V": {"set_by": "the products' parting", "ΔH_kJ_per_mol": 291, "log10_of_the_prefactor_of_exp(−ΔH/RT)_per_s": 19.8}}}, "species": [{"species": "GaHEt2", "name": "diethylhydridogallium", "formula": "C4H11Ga", "spin": "singlet", "starts_relaxed": {"by the learned potential": 32, "by DFT, until clearly higher": 3}, "in_PBE0-D3(BJ)": {"bonds_to_the_centre": [{"ligand": "H", "count": 1, "distances_Å": {"Ga–H": 1.568}, "bond_order": 0.92, "relaxed_force_constant_N_per_m": 212, "ligand's_intrinsic_charge_e": -0.17}, {"ligand": "Et", "count": 2, "distances_Å": {"Ga–C": 1.968}, "bond_order": 0.89, "relaxed_force_constant_N_per_m": 222, "ligand's_intrinsic_charge_e": -0.29}], "angles_degrees": {"C–Ga–C": [121], "C–Ga–H": [119, 120]}, "centre's_charge_e": {"intrinsic": 0.74, "Bader": 1.25}, "dipole_moment_D": 0.68, "highest_filled_level_eV": -7.02, "orbital_gap_eV": 6.04, "zero_point_energy_kJ_per_mol": 355.6, "entropy_at_298_K_J_per_mol_K": 382, "strongest_harmonic_infrared_bands_[cm⁻¹,km/mol]": [[562, 64], [641, 122], [1919, 265], [3033, 80], [3109, 69]], "atoms_Å": "Ga 0.000 0.000 0.000; H -1.226 0.073 0.975; C 1.336 1.103 -2.405; C 0.130 1.278 -1.491; H 1.360 1.849 -3.205; H 1.341 0.120 -2.883; H 2.276 1.191 -1.855; H -0.804 1.213 -2.061; H 0.118 2.283 -1.053; C 1.166 -2.307 1.461; C 1.389 -1.365 0.285; H 0.233 -2.865 1.358; H 1.972 -3.039 1.562; H 1.103 -1.762 2.406; H 1.483 -1.928 -0.652; H 2.344 -0.837 0.386"}}, {"species": "GaHEt", "name": "ethylhydridogallium", "formula": "C2H6Ga", "spin": "doublet", "⟨S²⟩_in_ωB97M-V": 0.753, "starts_relaxed": {"by the learned potential": 24, "by DFT, until clearly higher": 3}, "in_PBE0-D3(BJ)": {"bonds_to_the_centre": [{"ligand": "H", "count": 1, "distances_Å": {"Ga–H": 1.592}, "bond_order": 0.93, "relaxed_force_constant_N_per_m": 185, "ligand's_intrinsic_charge_e": -0.15}, {"ligand": "Et", "count": 1, "distances_Å": {"Ga–C": 1.991}, "bond_order": 0.92, "relaxed_force_constant_N_per_m": 187, "ligand's_intrinsic_charge_e": -0.25}], "angles_degrees": {"C–Ga–H": [119]}, "centre's_charge_e": {"intrinsic": 0.4, "Bader": 0.76}, "centre's_intrinsic_spin_population": 0.79, "dipole_moment_D": 0.88, "highest_filled_level_eV": -5.16, "orbital_gap_eV": 3.04, "zero_point_energy_kJ_per_mol": 181.9, "entropy_at_298_K_J_per_mol_K": 313, "strongest_harmonic_infrared_bands_[cm⁻¹,km/mol]": [[550, 85], [1787, 357], [3036, 42], [3099, 20], [3116, 31]], "atoms_Å": "Ga 0.000 0.000 0.000; H -0.653 1.416 -0.322; C 0.748 -1.966 2.147; C 0.098 -0.618 1.890; H 0.224 -2.770 1.625; H 1.784 -1.984 1.801; H 0.755 -2.218 3.211; H 0.617 0.188 2.422; H -0.939 -0.596 2.247"}}, {"species": "Et", "name": "ethyl radical", "formula": "C2H5", "smiles": "[CH2]C", "spin": "doublet", "⟨S²⟩_in_ωB97M-V": 0.753}], "run_times": ["search over shapes, conformers and spins, with the learned potential OrbMol-v2, 3 runs (7 to 16 atoms): 14 to 63 s each on 4 vCPUs (AMD EPYC, Intel Xeon).", "PBE0-D3(BJ) relaxations and vibrations, in the DFT code (16 atoms): 70 s on 8 vCPUs (AMD EPYC).", "single points in four functionals, with PBE0's charges and bond orders, in the DFT code (16 atoms): 46 s on 8 vCPUs (AMD EPYC).", "PBE0-D3(BJ) relaxations and vibrations, in the DFT code, 2 runs (7 to 9 atoms): 20 to 164 s each on 4 vCPUs (AMD EPYC).", "single points in four functionals, with PBE0's charges and bond orders, in the DFT code, 2 runs (7 to 9 atoms): 19 to 70 s each on 4 vCPUs (AMD EPYC).", "CCSD(T) in a triple-zeta basis, and MP2 in a quadruple-zeta one, in the DFT code (16 atoms): 55 s on 16 vCPUs (AMD EPYC).", "CCSD(T) in a triple-zeta basis, and MP2 in a quadruple-zeta one, in the DFT code (9 atoms): 62 s on 8 vCPUs (AMD EPYC).", "CCSD(T) in a triple-zeta basis, and MP2 in a quadruple-zeta one, in the DFT code (7 atoms): 9 s on 4 vCPUs (AMD EPYC).", "PBE0-D3(BJ) single points of the two unrelaxed fragments, in the DFT code (9 atoms): 8 s on 4 vCPUs (AMD EPYC)."]}